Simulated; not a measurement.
{"formula": "AlP", "space_group": "F-43m", "property": "the elastic constants, and the bulk, shear and Young's moduli", "method": {"name": "small strains, starting from the crystal as relaxed in optB88-vdW", "program": "VASP 6.6.1", "run_in": "optB88-vdW", "as_run": ["VASP strained the relaxed crystal, in optB88-vdW."], "in_general": "The cell is strained slightly along each independent direction, its atoms are relaxed, and the elastic constants are read from the stresses, in the ground state's own method and magnetic order. The moduli are Hill's means for a dense polycrystal at 0 K. They say how a perfect crystal gives at first, and nothing of when it yields or breaks. Our DFT code, VASP or ABINIT gives the forces and stresses, and our own scripts fit the constants to them. Outside our DFT code they also relax the atoms, and they correct VASP's stress for its cutoff."}, "notes": ["VASP strained the relaxed crystal, in optB88-vdW."], "values": {"bulk_modulus_in_GPa": 84, "shear_modulus_in_GPa": 48, "Young's_modulus_in_GPa": 122}, "structure": {"cell": {"a": 5.501}, "sites": [["Al", "4a", 0, 0, 0], ["P", "4c", 0.25, 0.25, 0.25]], "relaxed_in": "optB88-vdW", "starting_structure": "a measured one from the Crystallography Open Database"}, "notes_on_the_results": {"notes": ["Elastic constants in GPa (atoms relaxed under strains of about 1%): C₁₁ = 127, C₁₂ = 61.7, C₄₄ = 62.8.", "A polycrystal, by Hill's mean: bulk modulus 83.6 GPa, shear modulus 48.4 GPa, Young's modulus 122 GPa, Poisson's ratio 0.26."]}, "run_times": {"this_calculation": ["The learned potential PET-OMat, finite-difference Hessian to precondition DFT's relaxation, 2 runs (2 atoms): 7 s each on 4 vCPUs (AMD EPYC).", "VASP, optB88-vdW relaxation in a fixed cell for the elastic constants, 2 runs (2 atoms, 432 k-points, 2 steps): 16 to 20 s each on 16 vCPUs (AMD EPYC).", "Together these used 11 vCPU-minutes."]}}